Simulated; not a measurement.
{"formula": "Ag5PS4Cl2", "space_group": "Amm2", "property": "infrared spectrum", "method": {"name": "r²SCAN, from the harmonic vibrations at Γ and the Born charges", "program": "dft", "known_error": "In our tests of r²SCAN on 200 measured infrared and Raman lines of 41 crystals, half of the frequencies were within 1.6% and nine in ten within 7%, soft ones worst, but no intensity was compared with a measurement."}, "notes": ["By symmetry, the optical modes are 6A2, seen in Raman spectra alone; and 10A1 + 8B1 + 9B2, seen in both Raman and infrared spectra.", "Only a few kinds of bond are examined in naming a mode's motion, so it may also stretch others.", "The lines are at their harmonic, transverse frequencies. Stability away from Γ wasn't calculated. Intensities are areas, averaged over directions and for a mole of the formula as it's written. A relative one has the largest as 100, and is null where symmetry forbids the line. Brackets give the direction of the field that is absorbed. Only the main shares of the kinetic energy are given.", "The remaining notes are on the crystal's structure and ground state.", "r²SCAN puts Cu's and Ag's filled d levels too high, so such a compound's gap is typically 0.6 to 1.1 eV too narrow, and can close."], "values": {"infrared_active_lines": 27, "strongest_line_cm-1": 480, "its_intensity_km_per_mol": 768, "total_intensity_km_per_mol": 2439, "highest_polar_longitudinal_frequency_cm-1": 525, "lines": [{"frequency_cm-1": 22, "symmetry": "B1 (∥ a)", "relative_intensity": 3, "raman_active": true, "kinetic_energy": "Ag 92%"}, {"frequency_cm-1": 24, "symmetry": "A2", "relative_intensity": null, "raman_active": true, "kinetic_energy": "Ag 96%"}, {"frequency_cm-1": 33, "symmetry": "B2 (∥ b)", "relative_intensity": 0, "raman_active": true, "kinetic_energy": "Ag 87%"}, {"frequency_cm-1": 36, "symmetry": "B2 (∥ b)", "relative_intensity": 0, "raman_active": true, "kinetic_energy": "Ag 94%"}, {"frequency_cm-1": 41, "symmetry": "A1 (∥ c)", "relative_intensity": 2, "raman_active": true, "kinetic_energy": "Ag 93%"}, {"frequency_cm-1": 42, "symmetry": "A2", "relative_intensity": null, "raman_active": true, "kinetic_energy": "Ag 91%"}, {"frequency_cm-1": 42, "symmetry": "B1 (∥ a)", "relative_intensity": 0, "raman_active": true, "kinetic_energy": "Ag 88%"}, {"frequency_cm-1": 69, "symmetry": "A2", "relative_intensity": null, "raman_active": true, "kinetic_energy": "Ag 89%"}, {"frequency_cm-1": 72, "symmetry": "B2 (∥ b)", "relative_intensity": 0, "raman_active": true, "kinetic_energy": "Ag 82%"}, {"frequency_cm-1": 77, "symmetry": "A1 (∥ c)", "relative_intensity": 0, "raman_active": true, "kinetic_energy": "Ag 82%"}, {"frequency_cm-1": 83, "symmetry": "B1 (∥ a)", "relative_intensity": 0, "raman_active": true, "kinetic_energy": "Ag 96%"}, {"frequency_cm-1": 86, "symmetry": "A1 (∥ c)", "relative_intensity": 7, "raman_active": true, "kinetic_energy": "Ag 66%, Cl 25%"}, {"frequency_cm-1": 88, "symmetry": "B2 (∥ b)", "relative_intensity": 14, "raman_active": true, "kinetic_energy": "Cl 71%, Ag 28%", "motion": "stretches Ag–Cl"}, {"frequency_cm-1": 109, "symmetry": "A1 (∥ c)", "relative_intensity": 11, "raman_active": true, "kinetic_energy": "Ag 51%, S 34%", "motion": "stretches Ag–S"}, {"frequency_cm-1": 118, "symmetry": "A1 (∥ c)", "relative_intensity": 1, "raman_active": true, "kinetic_energy": "Cl 64%, Ag 17%, S 17%", "motion": "stretches Ag–Cl"}, {"frequency_cm-1": 138, "symmetry": "B1 (∥ a)", "relative_intensity": 13, "raman_active": true, "kinetic_energy": "S 46%, Ag 32%, P 20%", "motion": "shifts PS₄ groups"}, {"frequency_cm-1": 156, "symmetry": "A2", "relative_intensity": null, "raman_active": true, "kinetic_energy": "Cl 60%, S 37%", "motion": "stretches Ag–Cl"}, {"frequency_cm-1": 166, "symmetry": "B2 (∥ b)", "relative_intensity": 4, "raman_active": true, "kinetic_energy": "S 65%, P 18%", "motion": "stretches Ag–S"}, {"frequency_cm-1": 189, "symmetry": "A1 (∥ c)", "relative_intensity": 8, "raman_active": true, "kinetic_energy": "Cl 88%", "motion": "stretches Ag–Cl"}, {"frequency_cm-1": 195, "symmetry": "B2 (∥ b)", "relative_intensity": 0, "raman_active": true, "kinetic_energy": "S 59%, Cl 30%", "motion": "stretches Ag–S"}, {"frequency_cm-1": 199, "symmetry": "B1 (∥ a)", "relative_intensity": 13, "raman_active": true, "kinetic_energy": "Cl 45%, S 38%", "motion": "stretches Ag–Cl"}, {"frequency_cm-1": 204, "symmetry": "B1 (∥ a)", "relative_intensity": 12, "raman_active": true, "kinetic_energy": "S 58%, Cl 38%", "motion": "turns PS₄ groups"}, {"frequency_cm-1": 211, "symmetry": "A2", "relative_intensity": null, "raman_active": true, "kinetic_energy": "S 61%, Cl 26%", "motion": "turns PS₄ groups"}, {"frequency_cm-1": 212, "symmetry": "B2 (∥ b)", "relative_intensity": 5, "raman_active": true, "kinetic_energy": "Cl 62%, S 20%, Ag 17%", "motion": "stretches Ag–Cl"}, {"frequency_cm-1": 253, "symmetry": "A1 (∥ c)", "relative_intensity": 0, "raman_active": true, "kinetic_energy": "S 89%", "motion": "bends PS₄ groups"}, {"frequency_cm-1": 264, "symmetry": "A2", "relative_intensity": null, "raman_active": true, "kinetic_energy": "S 92%", "motion": "bends PS₄ groups"}, {"frequency_cm-1": 272, "symmetry": "B1 (∥ a)", "relative_intensity": 0, "raman_active": true, "kinetic_energy": "S 87%", "motion": "bends PS₄ groups"}, {"frequency_cm-1": 286, "symmetry": "A1 (∥ c)", "relative_intensity": 3, "raman_active": true, "kinetic_energy": "S 83%", "motion": "bends PS₄ groups"}, {"frequency_cm-1": 292, "symmetry": "B2 (∥ b)", "relative_intensity": 5, "raman_active": true, "kinetic_energy": "S 86%", "motion": "bends PS₄ groups"}, {"frequency_cm-1": 393, "symmetry": "A1 (∥ c)", "relative_intensity": 0, "raman_active": true, "kinetic_energy": "S 100%", "motion": "stretches P–S symmetrically"}, {"frequency_cm-1": 480, "symmetry": "B2 (∥ b)", "relative_intensity": 100, "raman_active": true, "kinetic_energy": "P 63%, S 37%", "motion": "stretches P–S antisymmetrically"}, {"frequency_cm-1": 502, "symmetry": "B1 (∥ a)", "relative_intensity": 59, "raman_active": true, "kinetic_energy": "P 62%, S 37%", "motion": "stretches P–S antisymmetrically"}, {"frequency_cm-1": 510, "symmetry": "A1 (∥ c)", "relative_intensity": 55, "raman_active": true, "kinetic_energy": "P 62%, S 38%", "motion": "stretches P–S antisymmetrically"}]}, "structure": {"cell": {"a": 7.419, "b": 11.22, "c": 6.211}, "sites": [["Ag", "2a", 0, 0, 0], ["Ag", "8f", 0.2803, 0.1945, 0.4562], ["P", "2b", 0.5, 0, 0.0547], ["S", "4c", 0.272, 0, 0.2467], ["S", "4e", 0.5, 0.1463, 0.8524], ["Cl", "4d", 0, 0.1698, 0.7053]], "relaxed_in": "r²SCAN", "starting_structure": "a measured one from the Crystallography Open Database"}, "ground_state": {"method": "r²SCAN", "program": "dft", "energy_above_hull_meV_per_atom": 0, "magnetic_order": "none"}, "notes_on_the_results": {"notes": ["The Born charges, as means over directions and each element's atoms, are 1.15 for Ag, 2.98 for P, −1.45 for S and −1.46 for Cl. A line's dipole needn't follow from the mean Born charges, since their principal values run from −2.78 to −0.69 for S and from −1.86 to −1.08 for Cl."]}, "run_times": {"this_property": ["r²SCAN DFPT Γ-point phonons, permittivity and Born charges with their ground state (12 atoms, 72 k-points, further k-points of its own for the field's response): 57 s on 16 vCPUs (AMD EPYC).", "r²SCAN DFPT Γ-point phonons with their ground state (12 atoms, 240 k-points): 95 s on 16 vCPUs (AMD EPYC).", "Together these used 41 vCPU-minutes."]}}